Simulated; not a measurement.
{"step": "(CH3)2NNH2* → CH3N(CH2)NH2* + H*", "covered_by": "(Cp)*, 3 in the cell, or 1.9 a nm²", "abbreviations": {"Cp": "cyclopentadienyl, C5H5"}, "face": "Ir(111)", "about": "Part of a network of reactions for the thermal atomic layer deposition of Ir on itself. The slab was cut from the crystal at rev-vdW-DF2's lattice (a = 3.859 Å), and is 11.1 Å thick, with its lowest 67% of atoms held. In rev-vdW-DF2's tests of this slab with Cl, CO and an adatom, a finer k-mesh than the energies' moved an energy of adsorption by up to 0.02 eV (1.0%), a wider cell (where the site was the same) by 0.05 eV (2.3%), and more held layers by 0.06 eV (2.9%), where the percentages are of those energies' mean size.", "method": "Plane-wave PAW DFT in our DFT code. rev-vdW-DF2 made the structures and vibrations, from starts that learned potentials proposed, and r²SCAN+rVV10, optB88-vdW and RPBE are single points on those structures. optB88-vdW is close kin to rev-vdW-DF2, so their agreement shows little. RPBE has no dispersion, so it binds large fragments too weakly, to the slab and to each other. A star marks what is adsorbed. Energies are electronic, with no zero-point energy unless they say so. PET-MAD ran with D3 dispersion. The slab is Ir150, with its lowest 100 atoms held, in a cell of 1.61 nm² by 27.5 Å, with a dipole correction. Its k-mesh is 2×2 shifted for structures and 3×3 shifted for energies, which are extrapolated from a Gaussian smearing of 0.2 eV. Each energy had a search for lower electronic states. rev-vdW-DF2's also tested for a magnet, and the other methods have spin only where it found one. In a bond or a structure the slab's atoms are marked (s) and the layer's (l), and z is from the slab's highest atom under the layer alone. Atoms count as bonded within 1.22 times the sum of their covalent radii plus 0.1 Å, and hollows of different stacking aren't told apart. Wavenumbers are with the slab held still, so by the reduced mass the stretch of a bond to one of its atoms is too low, by up to about half where that atom is much the lighter. The layer is held still too, so the stretch of a heavy atom's bond to one of its light atoms can be several times too low. The layer's copies are spectators, and whatever the equation names is added to them. Every structure has that same count, which stay whole on the slab but are arranged anew, and its energy is taken against the layer alone, as its own search arranged it, which needn't be the lowest way. What is added can squeeze the spectators into the rest of a small cell, which can cost more than on a wide face at this coverage. Only a metal atom that is added, bare or in a complex, may bond to spectators, and not if one of its ligands is their like. Any other bond to one counts as another species, and so as another step. Whether such a layer would form, or last at a process's temperature, isn't tested here. Each reactant and product is at its lowest found, in a cell of its own with the whole layer.", "the_layer_alone_in_rev-vdW-DF2": {"copies_by_their_bonds": {"C to 1 Ir (×5)": 3}}, "search": "The learned potential PET-MAD began 18 scans and 40 guesses with the bonds half made, tried tops in 112 further arrangements of the spectators, and refined the lowest. DFT tried 3 of its lowest paths, and a lower one may exist. Moves between sites, of the spectators too, are taken to be faster than the step.", "known_errors": ["Against 15 barriers of small molecules on Ru, Rh, Ir and NiAl, derived from measurements (three are those of functionals that match molecular beams, one of them RPBE), the mean absolute error was 0.41 eV (46% of the mean size) in rev-vdW-DF2, 0.50 (55%) in r²SCAN+rVV10, 0.35 (39%) in optB88-vdW and 0.16 (18%) in RPBE. On average rev-vdW-DF2 put the 7 from the gas 0.56 eV (77%) too low, the 5 splittings on the surface 0.29 eV (31%) too low and the 3 recombinations 0.28 eV (22%) too high. In rev-vdW-DF2, 29 differences between them of over 0.2 eV (0.87 on average) were 58% off, and 86% had the right sign. So rev-vdW-DF2 missed our pass mark (0.2 eV and 25%, with differences under 50% off and 85% right in sign). RPBE met it. Trends between faces are barely tested. No measured case had a halogen, a precursor or a large ligand, or was on Mo or a silicide.", "That check is of clean faces. Among spectators only two values were checked, water's binding among O on Ru and CO's barrier to burning among O on Rh (with 0.44 of a layer, against the measured 0.5), and the mean absolute error was 0.18 eV (20% of the mean size) in rev-vdW-DF2, 0.33 (37%) in r²SCAN+rVV10, 0.18 (21%) in optB88-vdW and 0.27 (30%) in RPBE. These are too few for a pass.", "A lower arrangement may exist. A fragment that is no step's reactant has seldom had such a start.", "Of 161 random states and tops on covered faces, a search twice as long from another seed found one lower by over 0.1 eV for 29 (18%), by 1.12 eV at most, and only a higher one for 25. It found one for 1 of the 2 that had none.", "In 14 random cases with no spin in the narrower cells, VASP's r²SCAN+rVV10 gave the saddles' heights over their two ends within 0.008 eV of this program's on average (1.0% of their mean size), and 0.04 eV at worst."], "outcome": "The top is a saddle that was converged on DFT's forces, with a negative curvature along its mode. DFT relaxations from its two sides gave the structures before and after it. Those could stop at 0.05 eV/Å, so either may be a shelf and no true minimum.", "top_above_the_reactants_eV": {"covered": {"rev-vdW-DF2": 0.77, "r²SCAN+rVV10": 0.74, "optB88-vdW": 0.89, "RPBE": 0.87, "range": "0.15 eV, 18% of their mean size (0.15 eV without RPBE)"}, "clean": {"rev-vdW-DF2": 0.74, "r²SCAN+rVV10": 0.77, "optB88-vdW": 0.8, "RPBE": 0.68}}, "top_above_the_free_molecule_eV": {"covered": {"rev-vdW-DF2": -0.57, "r²SCAN+rVV10": -0.86, "optB88-vdW": -0.53, "RPBE": 0.93, "range": "1.79 eV, 248% of their mean size (0.33 eV without RPBE)", "signs": "differ, but only by RPBE's"}, "clean": {"rev-vdW-DF2": -1.11, "r²SCAN+rVV10": -1.43, "optB88-vdW": -1.03, "RPBE": 0.22}}, "rise_of_the_top_from_the_clean_face_eV": {"rev-vdW-DF2": 0.53, "r²SCAN+rVV10": 0.57, "optB88-vdW": 0.5, "RPBE": 0.72, "range": "0.22 eV, 38% of their mean size (0.07 eV without RPBE)", "signs": "agree"}, "rates": {"about": "By transition-state theory, at kT/h over the highest in free energy of the top and the two sides, with no tunnelling, diffusion or count of equivalent paths. Where two fragments meet, a constant is per site, and is to be multiplied by both coverages. The adsorbate's atoms vibrate harmonically on a rigid slab, with imaginary modes and those under 50 cm⁻¹ raised to that, which understates the entropy of what is loosely bound. They leave out the layer's own vibrations and the entropy of its arrangements. The products apart have no energy here, so no rise to them is counted.", "°C": [200, 300, 400], "forward": {"rev-vdW-DF2_zero_point_change_to_the_top_eV": -0.15, "rev-vdW-DF2_prefactor_over_the_top_at_300_°C_per_s": "3.6e+12", "log10_rate_constant_per_s": {"rev-vdW-DF2": [5.9, 7.1, 7.9], "r²SCAN+rVV10": [6.1, 7.3, 8.1], "optB88-vdW": [4.6, 6.0, 7.0], "RPBE": [4.8, 6.2, 7.2], "range": [1.5, 1.3, 1.1], "range_without_RPBE": [1.5, 1.3, 1.1]}}, "from_the_gas": {"about": "Of an ideal gas that is trapped at every collision, and then either leaves or takes this step, on 15 sites a nm². It assumes a free way to where the path begins, which may be a ready hole in the layer, so the real chance may be orders of magnitude lower.", "collisions_per_site_and_s_at_10_Pa": [10000.0, 9500.0, 8700.0], "log10_chance_per_collision_if_the_way_in_is_free": {"rev-vdW-DF2": [0.0, -0.1, -0.4], "r²SCAN+rVV10": [0.0, 0.0, 0.0], "optB88-vdW": [0.0, -0.2, -0.6], "RPBE": [-14.4, -12.6, -11.4], "range": [14.4, 12.6, 11.4], "range_without_RPBE": [0.0, 0.2, 0.6]}}}, "in_rev-vdW-DF2": {"apart": {"(CH3)2NNH2*": "N to 1 Ir", "H*": "H to 1 Ir"}, "along_the_path": {"before": {"eV_against_the_top_on_the_structures_mesh": -0.71, "parting_C1–H2_Å": 1.12, "bonded": "N to 1 Ir"}, "top": {"eV_against_the_top_on_the_structures_mesh": 0.0, "parting_C1–H2_Å": 1.5, "bonded": "C to 1 Ir; H to 1 Ir; N to 1 Ir"}, "after": {"eV_against_the_top_on_the_structures_mesh": -0.65, "parting_C1–H2_Å": 2.37, "bonded": "C to 1 Ir; H to 2 Ir; N to 1 Ir"}}, "at_the_top": {"bonds_to_the_slab_Å": {"C1–Ir(s)": [2.39], "H2–Ir(s)": [1.65], "N10–Ir(s)": [2.17]}, "own_bonds_Å": {"C1–N5": 1.43, "N5–C6": 1.45, "N5–N10": 1.45}, "bader_charge_e": 0.23, "bader_charges_e": {"C1": 0.26, "N5": -0.69, "C6": 0.32, "N10": -0.64}, "work_function_eV": {"the_layer_alone": 4.04, "with_it": 3.55}, "wavenumbers_cm-1": "824i 90 97 118 167 214 290 337 383 419 459 575 628 761 787 963 1019 1080 1099 1128 1133 1242 1347 1376 1388 1410 1417 1547 1967 2678 2966 2968 3027 3033 3259 3358", "to_the_nearest_spectators_Å": ["H4–H(l) 2.18", "H7–H(l) 2.41", "H2–H(l) 3.00"], "structure_Å": "C1 0.00 0.00 2.32; H2 0.68 -0.96 1.39; H3 0.81 -0.25 3.02; H4 -0.04 1.09 2.20; N5 -1.22 -0.52 2.84; C6 -1.25 -1.95 3.08; H7 -1.19 -2.53 2.13; H8 -0.39 -2.21 3.72; H9 -2.18 -2.22 3.60; N10 -2.36 -0.10 2.05; H11 -3.19 -0.59 2.41; H12 -2.50 0.91 2.21; Ir(s) 0.32 -0.24 -0.04; Ir(s) -2.43 -0.26 -0.12; H(l) 0.32 3.22 2.51; H(l) -1.13 -4.93 2.42; H(l) 3.30 -1.94 2.48"}}, "notes": ["Some of the clean face's values are from a cell of another width."], "doubts": ["The barrier to getting through the layer from the gas has no estimate here, and may be what limits this step."], "run_times": ["a search for a fragment's layers with the learned potential PET-MAD (230 atoms): 4,885 s on 16 vCPUs (AMD EPYC).", "anneals by molecular dynamics, and relaxations with a learned potential, and not DFT (180 atoms): 146 s on one shared H100.", "relaxations with a learned potential, and not DFT (180 atoms): 1 s on one shared H100.", "rev-vdW-DF2 relaxation of a slab in our DFT code, 4 runs (180 atoms): 257 to 403 s each on 16 vCPUs (AMD EPYC, Intel Xeon).", "a run of our DFT code that needed more memory, 3 runs (180 to 192 atoms): 267 to 474 s each on 16 vCPUs (AMD EPYC, Intel Xeon).", "rev-vdW-DF2 single point on a slab in our DFT code, with a search for lower electronic states, 3 runs (180 to 192 atoms): 676 to 957 s each on 32 vCPUs (AMD EPYC, Intel Xeon).", "a search for a fragment's poses with the learned potential PET-MAD (162 atoms): 706 s on 16 vCPUs (Intel Xeon).", "a search for a step's saddles with the learned potential PET-MAD, 2 runs (162 to 192 atoms): 1,643 to 5,306 s each on 16 vCPUs (AMD EPYC, Intel Xeon).", "a search for a fragment's poses among spectators with the learned potential PET-MAD (192 atoms): 1,325 s on 16 vCPUs (Intel Xeon).", "rev-vdW-DF2 search for a saddle and its ends in our DFT code, with the learned potential PET-MAD choosing the steps (192 atoms): 2,562 s on 16 vCPUs (AMD EPYC).", "r²SCAN+rVV10 single point on a slab in our DFT code, with a search for lower electronic states, 2 runs (180 to 192 atoms): 1,185 to 1,218 s each on 16 vCPUs (Intel Xeon).", "optB88-vdW single point on a slab in our DFT code, with a search for lower electronic states, 2 runs (180 to 192 atoms): 437 to 444 s each on 16 vCPUs (Intel Xeon).", "RPBE single point on a slab in our DFT code, with a search for lower electronic states, 2 runs (180 to 192 atoms): 195 to 559 s each on 16 vCPUs (AMD EPYC, Intel Xeon).", "rev-vdW-DF2 single point on a slab in our DFT code, with a search for lower electronic states (180 atoms): 213 s on 16 vCPUs (Intel Xeon).", "rev-vdW-DF2 force constants of an adsorbate by finite differences in our DFT code, 2 runs (192 atoms): 1,588 to 1,882 s each on 16 vCPUs (AMD EPYC)."]}